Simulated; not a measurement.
{"formula": "La3GeTe2", "space_group": "Immm", "property": "relaxed structure and formation energy", "method": {"name": "r²SCAN+rVV10", "program": "dft", "known_error": "On compounds with a large volume per atom in our tests, it missed measured formation enthalpies by 0.06 eV per atom and volumes by 1.7% on average. Its competing phases and elements may have used any of our builds. Put on one zero, their energies agreed within 0.13 meV per atom in nine of ten, but about one magnetic run in fifty ended in another state."}, "notes": ["A learned potential took the relaxation's first steps, and DFT finished it. No distortion of lower symmetry was looked for, except any that an order of spins or orbitals brings, so the crystal may be unstable against one.", "The values with spin–orbit coupling rest on a further run, with no atom moved. All the others leave it out.", "The hull is built from a list of measured and predicted phases of these elements, in the same method. Most of those were relaxed by a learned potential and then loosely by DFT, which in a few left the potential's cell as it was.", "The states at the Fermi level are averaged over about 0.1 eV.", "A label such as La1 counts that element's sites, in the structure's order.", "The formation energy is relative to double hcp La, diamond Ge and trigonal Te."], "values": {"formation_energy_eV_per_atom": -1.644, "energy_above_hull_meV_per_atom": 14, "cohesive_energy_eV_per_atom": 5.27, "band_gap_eV": 0.0, "states_at_fermi_level_per_eV_per_atom": 0.36, "unenhanced_sommerfeld_coefficient_mJ_per_K2_per_mol_of_atoms": 0.86, "density_g_per_cm3": 6.27, "volume_Å3_per_atom": 32.86, "magnetic_order": "none", "formation_energy_with_spin_orbit_eV_per_atom": -1.641, "band_gap_with_spin_orbit_eV": 0.0, "states_at_fermi_level_with_spin_orbit_per_eV_per_atom": 0.36, "dimensions_of_bonding": 3, "is_polar": false, "nearest_neighbours_Å": {"La–Ge": 3.06, "La–Te": 3.21}, "neighbours": {"La1": "2 Ge at 3.19 Å and 4 Te at 3.26 Å", "La2": "2 Ge at 3.06 Å and 4 Te (2 at 3.21 and 2 at 3.31 Å)", "Ge": "6 La (4 at 3.06 and 2 at 3.19 Å) [octahedron, angles 85 to 95°]", "Te": "6 La (2 at 3.21, 2 at 3.26 and 2 at 3.31 Å) [TeLa₆ octahedron, angles 86 to 94°]"}, "lowest_mixture_of_other_formulas": [{"formula": "La4GeTe3", "space_group": "Cmmm", "share_of_atoms": 0.667, "formation_energy_eV_per_atom": -1.708, "structure_is_from": "OQMD"}, {"formula": "La2GeTe", "space_group": "R-3m", "share_of_atoms": 0.333, "formation_energy_eV_per_atom": -1.494, "structure_is_from": "Alexandria"}], "energy_above_that_mixture_meV_per_atom": -8}, "structure": {"cell": {"a": 4.501, "b": 6.39, "c": 13.713}, "sites": [["La", "2a", 0, 0, 0], ["La", "4i", 0, 0, 0.349], ["Ge", "2d", 0.5, 0, 0.5], ["Te", "4j", 0.5, 0, 0.1715]], "relaxed_in": "r²SCAN+rVV10", "before_relaxation": {"source": "a calculated one, made by putting other elements into a structure from the Materials Project or the Crystallography Open Database and relaxing it with the learned potential PET-OMat", "space_group": "Immm", "cell": {"a": 4.526, "b": 6.405, "c": 13.748}, "sites": [["La", "2a", 0, 0, 0], ["La", "4i", 0, 0, 0.3493], ["Ge", "2d", 0.5, 0, 0.5], ["Te", "4j", 0.5, 0, 0.1715]]}}, "notes_on_the_results": {"notes": ["Through its 4 Te, La1 shares edges with 4 La, and corners with 12 La (La–Te–La 86 to 179°). Through its 4 Te, La2 shares edges with 5 La, and corners with 10 La (La–Te–La 86 to 179°). That count leaves out Ge.", "The crystal lies 14 meV per atom above another structure of this formula, one from Alexandria in space group Fddd. That structure has a formation energy of −1.658 eV per atom and 32.9 Å³ per atom, and is listed with 24 atoms in its primitive cell. On its own mesh of k-points, that structure's gap is zero in r²SCAN+rVV10.", "No lower state came from starting with parallel spins."]}, "run_times": {"relaxation_and_ground_state": ["The learned potential PET-MAD, first guess at the structure, which DFT may not use (6 atoms): 18 s on 4 vCPUs (Intel Xeon).", "r²SCAN+rVV10 single point, 5 runs (6 atoms): from 7 s (160 k-points, light settings) to 40 s (480 k-points) on 4 vCPUs, summing to 93 s.", "r²SCAN+rVV10 relaxation (6 atoms, 192 k-points, 5 steps): 8 s on 16 vCPUs (AMD EPYC).", "r²SCAN+rVV10 single point with band energies (6 atoms, 240 k-points, bands at 220 k-points): 31 s on 4 vCPUs (Intel Xeon Platinum 8375C).", "r²SCAN+rVV10 single point with density of states (6 atoms, 135 k-points, 1,080-point k-mesh for the density of states): 23 s on 4 vCPUs (Intel Xeon).", "r²SCAN+rVV10+SOC single point with density of states (6 atoms, 135 k-points, 1,080-point k-mesh for the density of states): 18 s on 16 vCPUs (AMD EPYC).", "Together these used 18 vCPU-minutes."]}}